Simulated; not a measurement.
{"material": "amorphous Mg₂Ta₂O₇ on 4H-SiC", "family": "amorphous insulators on GaN and silicon carbide", "design": {"channel": "4H-SiC", "host": "Ta", "guest": "Mg", "share": 0.5, "nitrogen": 0}, "what": "one periodic stack of amorphous Mg₂Ta₂O₇ and 4H-SiC(0001), with two interfaces", "formula": "Mg18Ta18C120H24O75Si120", "method": "Quenched from the melt with the learned potential PET-MAD, and partly relaxed in r²SCAN with the channel's inner planes held. The barriers use this stack's line-up, HSE06 edges for the channel, and dielectric-dependent PBE0 edges for the vibrating glass. The channel is two mirrored halves, whose backs are capped with hydrogen and face each other across a gap.", "check_against_measurements": {"summary": "Barriers for holes were compared with 18 photoemission values from three groups, mostly of simple oxides on GaN. A change of insulator within one group's values was 0.63 eV off, against 1.03 eV for predicting no change, but among the metal oxides alone it was hardly better than predicting no change. Barriers for electrons failed the same check (1.6 eV off, no better than no change), and oxynitrides, the interface's own dipole and the other properties are unchecked.", "properties": {"barrier for holes": {"bar": "missed, with an error in a change of 0.63 eV, where 0.5 was allowed and predicting no change gives 1.03", "least_change_taken_as_resolved": "0.65 eV"}}, "failed": {"barrier for electrons": "an error in a change of 1.63 eV, against a bar of 0.50 and 1.60 for predicting no change"}}, "known_limit": "Against 12 measured cases on GaN and SiC, ten of this method's conduction edges were within about 0.8 eV, as often high as low. MgO's was about 3 eV too low, and that of an oxide of Al and Ti 1.5 eV too high. So a change in the barrier for electrons between insulators was no better than predicting none.", "caveats": ["By our own rule, a cell is partly crystallised if its cations' strongest Bragg peak is over half a perfect crystal's. Glassy ones have 0.15 to 0.4 of it, and some lie between.", "The hybrid's gaps of these glasses can miss those of real films by about 2 eV either way. Silica's is 9.9 eV against a measured 8.9 (Afanas'ev and Stesmans, 2000), and MgO's barriers on GaN are 2.3 eV for holes and 0.1 for electrons, against a measured 1.2 and 2.8 (Supardan and colleagues, 2019)."], "quench_ps": 13.8, "partly_crystallised": false, "strongest_bragg_peak_of_the_cations": 0.343, "barriers_ev": {"electrons": 0.728, "holes": 2.427}, "r2scan_gap_at_one_k_point_ev": 2.675, "largest_force_left_ev_angstrom": 0.157, "structure_from_learned_potential": {"lattice_angstrom": [[9.228, 5.328, 0.0], [-9.228, 5.328, 0.0], [0.0, 0.0, 45.516]], "sites_fractional": [["Si", 0.0009, 0.5025, 0.6019], ["Si", 0.1666, 0.8386, 0.6018], ["Si", 0.9984, 0.0012, 0.6013], ["Si", 0.1637, 0.3354, 0.6025], ["Si", 0.3338, 0.6742, 0.6022], ["Si", 0.3329, 0.1694, 0.6017], ["Si", 0.4997, 0.5039, 0.6022], ["Si", 0.6652, 0.8338, 0.6033], ["Si", 0.4991, 0.0019, 0.6015], ["Si", 0.6621, 0.3312, 0.6042], ["Si", 0.8311, 0.6688, 0.6028], ["Si", 0.8357, 0.1686, 0.6025], ["C", 0.1666, 0.6711, 0.5883], ["C", 0.3336, 0.0036, 0.5877], ["C", 0.1659, 0.1691, 0.5886], ["C", 0.3318, 0.5037, 0.5894], ["C", 0.5002, 0.8361, 0.5883], ["C", 0.4993, 0.3357, 0.5891], ["C", 0.6655, 0.6678, 0.5883], ["C", 0.8325, 0.001, 0.5884], ["C", 0.6672, 0.1684, 0.5895], ["C", 0.8302, 0.4995, 0.5895], ["C", 0.9987, 0.8348, 0.5884], ["C", 0.9996, 0.3354, 0.5878], ["Si", 0.1667, 0.6676, 0.5468], ["Si", 0.3333, 0.0005, 0.5465], ["Si", 0.1663, 0.1671, 0.5468], ["Si", 0.333, 0.5008, 0.5472], ["Si", 0.5001, 0.8337, 0.5469], ["Si", 0.5003, 0.3339, 0.5471], ["Si", 0.6665, 0.6668, 0.547], ["Si", 0.833, 1.0, 0.5469], ["Si", 0.6671, 0.1673, 0.5473], ["Si", 0.8323, 0.4995, 0.5475], ["Si", 0.9995, 0.8333, 0.5468], ["Si", 0.9998, 0.3335, 0.5467], ["C", 0.1667, 0.5, 0.533], ["C", 0.3333, 0.8333, 0.533], ["C", 0.1667, 1.0, 0.533], ["C", 0.3333, 0.3333, 0.533], ["C", 0.5, 0.6667, 0.533], ["C", 0.5, 0.1667, 0.533], ["C", 0.6667, 0.5, 0.533], ["C", 0.8333, 0.8333, 0.533], ["C", 0.6667, 1.0, 0.533], ["C", 0.8333, 0.3333, 0.533], ["C", 0.0, 0.6667, 0.533], ["C", 0.0, 0.1667, 0.533], ["Si", 0.1667, 0.5, 0.4914], ["Si", 0.3333, 0.8333, 0.4914], ["Si", 0.1667, 1.0, 0.4914], ["Si", 0.3333, 0.3333, 0.4914], ["Si", 0.5, 0.6667, 0.4914], ["Si", 0.5, 0.1667, 0.4914], ["Si", 0.6667, 0.5, 0.4914], ["Si", 0.8333, 0.8333, 0.4914], ["Si", 0.6667, 1.0, 0.4914], ["Si", 0.8333, 0.3333, 0.4914], ["Si", 0.0, 0.6667, 0.4914], ["Si", 0.0, 0.1667, 0.4914], ["C", 0.1667, 0.6667, 0.4776], ["C", 0.3333, 0.0, 0.4776], ["C", 0.1667, 0.1667, 0.4776], ["C", 0.3333, 0.5, 0.4776], ["C", 0.5, 0.8333, 0.4776], ["C", 0.5, 0.3333, 0.4776], ["C", 0.6667, 0.6667, 0.4776], ["C", 0.8333, 0.0, 0.4776], ["C", 0.6667, 0.1667, 0.4776], ["C", 0.8333, 0.5, 0.4776], ["C", 0.0, 0.8333, 0.4776], ["C", 0.0, 0.3333, 0.4776], ["Si", 0.1667, 0.6667, 0.4361], ["Si", 0.3333, 0.0, 0.4361], ["Si", 0.1667, 0.1667, 0.4361], ["Si", 0.3333, 0.5, 0.4361], ["Si", 0.5, 0.8333, 0.4361], ["Si", 0.5, 0.3333, 0.4361], ["Si", 0.6667, 0.6667, 0.4361], ["Si", 0.8333, 0.0, 0.4361], ["Si", 0.6667, 0.1667, 0.4361], ["Si", 0.8333, 0.5, 0.4361], ["Si", 0.0, 0.8333, 0.4361], ["Si", 0.0, 0.3333, 0.4361], ["C", 1.0, 0.5, 0.4224], ["C", 0.1667, 0.8333, 0.4224], ["C", 0.0, 0.0, 0.4224], ["C", 0.1667, 0.3333, 0.4224], ["C", 0.3333, 0.6667, 0.4224], ["C", 0.3333, 0.1667, 0.4224], ["C", 0.5, 0.5, 0.4224], ["C", 0.6667, 0.8333, 0.4224], ["C", 0.5, 1.0, 0.4224], ["C", 0.6667, 0.3333, 0.4224], ["C", 0.8333, 0.6667, 0.4224], ["C", 0.8333, 0.1667, 0.4224], ["Si", 1.0, 0.5, 0.3808], ["Si", 0.1667, 0.8333, 0.3808], ["Si", 0.0, 0.0, 0.3808], ["Si", 0.1667, 0.3333, 0.3808], ["Si", 0.3333, 0.6667, 0.3808], ["Si", 0.3333, 0.1667, 0.3808], ["Si", 0.5, 0.5, 0.3808], ["Si", 0.6667, 0.8333, 0.3808], ["Si", 0.5, 1.0, 0.3808], ["Si", 0.6667, 0.3333, 0.3808], ["Si", 0.8333, 0.6667, 0.3808], ["Si", 0.8333, 0.1667, 0.3808], ["C", 0.1667, 0.6667, 0.3669], ["C", 0.3333, 0.0, 0.3669], ["C", 0.1667, 0.1667, 0.3669], ["C", 0.3333, 0.5, 0.3669], ["C", 0.5, 0.8333, 0.3669], ["C", 0.5, 0.3333, 0.3669], ["C", 0.6667, 0.6667, 0.3669], ["C", 0.8333, 0.0, 0.3669], ["C", 0.6667, 0.1667, 0.3669], ["C", 0.8333, 0.5, 0.3669], ["C", 0.0, 0.8333, 0.3669], ["C", 0.0, 0.3333, 0.3669], ["H", 0.1667, 0.6667, 0.3434], ["H", 0.3333, 0.0, 0.3434], ["H", 0.1667, 0.1667, 0.3434], ["H", 0.3333, 0.5, 0.3434], ["H", 0.5, 0.8333, 0.3434], ["H", 0.5, 0.3333, 0.3434], ["H", 0.6667, 0.6667, 0.3434], ["H", 0.8333, 0.0, 0.3434], ["H", 0.6667, 0.1667, 0.3434], ["H", 0.8333, 0.5, 0.3434], ["H", 0.0, 0.8333, 0.3434], ["H", 0.0, 0.3333, 0.3434], ["Si", 0.0018, 0.504, 0.0007], ["Si", 0.1674, 0.8343, 0.0007], ["Si", 0.0025, 0.0039, 0.0004], ["Si", 0.1681, 0.3344, 0.0005], ["Si", 0.3337, 0.6704, 0.0005], ["Si", 0.3313, 0.1687, 0.0009], ["Si", 0.4981, 0.5014, 0.9985], ["Si", 0.6651, 0.8359, 0.0004], ["Si", 0.4991, 0.0016, 0.0011], ["Si", 0.6646, 0.3355, 0.9991], ["Si", 0.8329, 0.6713, 0.9976], ["Si", 0.8324, 0.1732, 0.9987], ["C", 0.1673, 0.6688, 0.0145], ["C", 0.3327, 0.0018, 0.0141], ["C", 0.1667, 0.1693, 0.0149], ["C", 0.3332, 0.503, 0.0134], ["C", 0.499, 0.8353, 0.0145], ["C", 0.4991, 0.3359, 0.0136], ["C", 0.6666, 0.6685, 0.0127], ["C", 0.8337, 0.0042, 0.0126], ["C", 0.6657, 0.169, 0.0137], ["C", 0.8332, 0.5037, 0.0124], ["C", 0.9995, 0.8345, 0.013], ["C", 0.0009, 0.3359, 0.0135], ["Si", 0.1669, 0.6669, 0.0557], ["Si", 0.3333, 0.0004, 0.0556], ["Si", 0.1667, 0.1673, 0.0558], ["Si", 0.3334, 0.5005, 0.0551], ["Si", 0.4998, 0.8335, 0.0557], ["Si", 0.5, 0.3339, 0.0551], ["Si", 0.6669, 0.6666, 0.0547], ["Si", 0.8334, 0.001, 0.0548], ["Si", 0.6666, 0.1672, 0.0552], ["Si", 0.833, 0.5009, 0.0547], ["Si", 0.9994, 0.833, 0.055], ["Si", 0.0, 0.3335, 0.0552], ["C", 0.1667, 0.5, 0.069], ["C", 0.3333, 0.8333, 0.069], ["C", 0.1667, 1.0, 0.069], ["C", 0.3333, 0.3333, 0.069], ["C", 0.5, 0.6667, 0.069], ["C", 0.5, 0.1667, 0.069], ["C", 0.6667, 0.5, 0.069], ["C", 0.8333, 0.8333, 0.069], ["C", 0.6667, 1.0, 0.069], ["C", 0.8333, 0.3333, 0.069], ["C", 0.0, 0.6667, 0.069], ["C", 0.0, 0.1667, 0.069], ["Si", 0.1667, 0.5, 0.1106], ["Si", 0.3333, 0.8333, 0.1106], ["Si", 0.1667, 1.0, 0.1106], ["Si", 0.3333, 0.3333, 0.1106], ["Si", 0.5, 0.6667, 0.1106], ["Si", 0.5, 0.1667, 0.1106], ["Si", 0.6667, 0.5, 0.1106], ["Si", 0.8333, 0.8333, 0.1106], ["Si", 0.6667, 1.0, 0.1106], ["Si", 0.8333, 0.3333, 0.1106], ["Si", 0.0, 0.6667, 0.1106], ["Si", 0.0, 0.1667, 0.1106], ["C", 0.1667, 0.6667, 0.1245], ["C", 0.3333, 0.0, 0.1245], ["C", 0.1667, 0.1667, 0.1245], ["C", 0.3333, 0.5, 0.1245], ["C", 0.5, 0.8333, 0.1245], ["C", 0.5, 0.3333, 0.1245], ["C", 0.6667, 0.6667, 0.1245], ["C", 0.8333, 0.0, 0.1245], ["C", 0.6667, 0.1667, 0.1245], ["C", 0.8333, 0.5, 0.1245], ["C", 0.0, 0.8333, 0.1245], ["C", 0.0, 0.3333, 0.1245], ["Si", 0.1667, 0.6667, 0.166], ["Si", 0.3333, 0.0, 0.166], ["Si", 0.1667, 0.1667, 0.166], ["Si", 0.3333, 0.5, 0.166], ["Si", 0.5, 0.8333, 0.166], ["Si", 0.5, 0.3333, 0.166], ["Si", 0.6667, 0.6667, 0.166], ["Si", 0.8333, 0.0, 0.166], ["Si", 0.6667, 0.1667, 0.166], ["Si", 0.8333, 0.5, 0.166], ["Si", 0.0, 0.8333, 0.166], ["Si", 0.0, 0.3333, 0.166], ["C", 1.0, 0.5, 0.1797], ["C", 0.1667, 0.8333, 0.1797], ["C", 0.0, 0.0, 0.1797], ["C", 0.1667, 0.3333, 0.1797], ["C", 0.3333, 0.6667, 0.1797], ["C", 0.3333, 0.1667, 0.1797], ["C", 0.5, 0.5, 0.1797], ["C", 0.6667, 0.8333, 0.1797], ["C", 0.5, 1.0, 0.1797], ["C", 0.6667, 0.3333, 0.1797], ["C", 0.8333, 0.6667, 0.1797], ["C", 0.8333, 0.1667, 0.1797], ["Si", 1.0, 0.5, 0.2213], ["Si", 0.1667, 0.8333, 0.2213], ["Si", 0.0, 0.0, 0.2213], ["Si", 0.1667, 0.3333, 0.2213], ["Si", 0.3333, 0.6667, 0.2213], ["Si", 0.3333, 0.1667, 0.2213], ["Si", 0.5, 0.5, 0.2213], ["Si", 0.6667, 0.8333, 0.2213], ["Si", 0.5, 1.0, 0.2213], ["Si", 0.6667, 0.3333, 0.2213], ["Si", 0.8333, 0.6667, 0.2213], ["Si", 0.8333, 0.1667, 0.2213], ["C", 0.1667, 0.6667, 0.2351], ["C", 0.3333, 0.0, 0.2351], ["C", 0.1667, 0.1667, 0.2351], ["C", 0.3333, 0.5, 0.2351], ["C", 0.5, 0.8333, 0.2351], ["C", 0.5, 0.3333, 0.2351], ["C", 0.6667, 0.6667, 0.2351], ["C", 0.8333, 0.0, 0.2351], ["C", 0.6667, 0.1667, 0.2351], ["C", 0.8333, 0.5, 0.2351], ["C", 0.0, 0.8333, 0.2351], ["C", 0.0, 0.3333, 0.2351], ["H", 0.1667, 0.6667, 0.2586], ["H", 0.3333, 0.0, 0.2586], ["H", 0.1667, 0.1667, 0.2586], ["H", 0.3333, 0.5, 0.2586], ["H", 0.5, 0.8333, 0.2586], ["H", 0.5, 0.3333, 0.2586], ["H", 0.6667, 0.6667, 0.2586], ["H", 0.8333, 0.0, 0.2586], ["H", 0.6667, 0.1667, 0.2586], ["H", 0.8333, 0.5, 0.2586], ["H", 0.0, 0.8333, 0.2586], ["H", 0.0, 0.3333, 0.2586], ["O", 0.3699, 0.1627, 0.7594], ["O", 0.6465, 0.8358, 0.9649], ["Mg", 0.615, 0.1411, 0.8424], ["Ta", 0.6656, 0.5121, 0.854], ["Mg", 0.1681, 0.5141, 0.6614], ["O", 0.7797, 0.1593, 0.7485], ["Ta", 0.7693, 0.3978, 0.8014], ["O", 0.0215, 0.0165, 0.9648], ["Ta", 0.0392, 0.1215, 0.8394], ["Mg", 0.8236, 0.0315, 0.8937], ["Mg", 0.3324, 0.0056, 0.9417], ["Ta", 0.9917, 0.1925, 0.6686], ["O", 0.859, 0.6621, 0.8635], ["O", 0.0222, 0.3524, 0.6878], ["O", 0.6561, 0.9804, 0.8563], ["O", 0.3281, 0.0095, 0.6837], ["O", 0.9212, 0.9187, 0.8388], ["Mg", 0.1632, 0.0867, 0.7733], ["O", 0.1477, 0.8263, 0.8533], ["O", 0.0952, 0.3774, 0.7465], ["O", 0.0202, 0.5151, 0.9645], ["O", 0.4876, 0.4952, 0.9631], ["O", 0.4857, 0.3532, 0.867], ["O", 0.2045, 0.1566, 0.8596], ["Ta", 0.3671, 0.1768, 0.8849], ["O", 0.1533, 0.3356, 0.6385], ["O", 0.3728, 0.7358, 0.8511], ["O", 0.0785, 0.1964, 0.8009], ["O", 0.0036, 0.0012, 0.6383], ["O", 0.8579, 0.5279, 0.696], ["O", 0.0054, 0.1727, 0.9178], ["O", 0.6575, 0.3319, 0.9636], ["O", 0.5843, 0.808, 0.8018], ["O", 0.6556, 0.3278, 0.6406], ["Mg", 0.8712, 0.904, 0.7257], ["O", 0.4876, 0.6857, 0.9138], ["O", 0.0176, 0.8632, 0.6884], ["Mg", 0.3179, 0.8553, 0.8725], ["O", 0.3299, 0.8322, 0.9173], ["O", 0.8525, 0.0255, 0.6907], ["O", 0.8343, 0.6831, 0.961], ["O", 0.7331, 0.3625, 0.8444], ["O", 0.3784, 0.6521, 0.753], ["O", 0.4941, 0.5053, 0.6385], ["Mg", 0.0178, 0.7255, 0.7702], ["O", 0.4874, 0.9961, 0.6376], ["Ta", 0.1553, 0.6659, 0.9356], ["Ta", 0.1756, 0.0222, 0.6644], ["O", 0.1771, 0.8261, 0.9647], ["O", 0.1693, 0.3268, 0.9639], ["Ta", 0.0197, 0.6978, 0.7072], ["O", 0.6784, 0.5237, 0.9079], ["O", 0.4948, 0.9974, 0.9644], ["O", 0.9958, 0.0714, 0.7513], ["O", 0.6011, 0.6542, 0.8577], ["O", 0.9043, 0.3372, 0.7951], ["O", 0.4257, 0.0649, 0.8631], ["Mg", 0.8341, 0.4975, 0.6537], ["O", 0.6935, 0.3954, 0.7604], ["O", 0.5246, 0.3986, 0.6964], ["Ta", 0.5462, 0.1764, 0.755], ["O", 0.1782, 0.8616, 0.6378], ["Ta", 0.3653, 0.8555, 0.6665], ["Mg", 0.2168, 0.5563, 0.7265], ["O", 0.476, 0.967, 0.7596], ["Ta", 0.9949, 0.7836, 0.8313], ["Mg", 0.8144, 0.8285, 0.6619], ["Ta", 0.5027, 0.5446, 0.6789], ["Mg", 0.6857, 0.0414, 0.7119], ["Ta", 0.1498, 0.1523, 0.9355], ["O", 0.0059, 0.5069, 0.6375], ["O", 0.3275, 0.1646, 0.6381], ["Mg", 0.7078, 0.5185, 0.7244], ["O", 0.3355, 0.5435, 0.6912], ["O", 0.679, 0.8696, 0.7385], ["Mg", 0.5182, 0.2223, 0.6757], ["O", 0.8316, 0.1979, 0.9633], ["O", 0.1091, 0.6705, 0.7401], ["O", 0.5016, 0.8851, 0.6926], ["O", 0.679, 0.6892, 0.6935], ["O", 0.3253, 0.3131, 0.917], ["O", 0.835, 0.8541, 0.9066], ["O", 0.8941, 0.7244, 0.7372], ["Ta", 0.8402, 0.6952, 0.9186], ["O", 0.491, 0.1816, 0.9173], ["O", 0.1806, 0.6984, 0.6855], ["Ta", 0.9602, 0.2253, 0.7658], ["Ta", 0.5276, 0.8242, 0.763], ["O", 0.8543, 0.1714, 0.6383], ["Mg", 0.3457, 0.5005, 0.9337], ["Ta", 0.5579, 0.791, 0.8428], ["O", 0.0155, 0.683, 0.9139], ["Ta", 0.5208, 0.8394, 0.9354], ["O", 0.3354, 0.68, 0.9637], ["O", 0.5864, 0.1783, 0.7142], ["O", 0.6537, 0.0107, 0.9164], ["O", 0.9363, 0.1766, 0.8613], ["O", 0.9371, 0.6119, 0.8061], ["O", 0.1639, 0.5109, 0.9196], ["Mg", 0.0088, 0.3342, 0.9415], ["O", 0.6081, 0.1946, 0.7992], ["O", 0.199, 0.0321, 0.9126], ["O", 0.0843, 0.8971, 0.7953], ["O", 0.318, 0.1598, 0.9651], ["Mg", 0.6523, 0.1691, 0.9413], ["O", 0.3301, 0.6899, 0.6388], ["O", 0.1523, 0.1627, 0.6836], ["Mg", 0.5305, 0.3707, 0.9374], ["O", 0.6608, 0.5141, 0.8138], ["O", 0.8317, 0.6701, 0.6387], ["O", 0.6654, 0.828, 0.6382]]}, "structure_after_r2scan": {"lattice_angstrom": [[9.228, 5.328, 0.0], [-9.228, 5.328, 0.0], [0.0, 0.0, 45.516]], "sites_fractional": [["Si", 0.0017, 0.5006, 0.6019], ["Si", 0.1669, 0.8359, 0.6011], ["Si", 0.9985, 0.999, 0.601], ["Si", 0.164, 0.3325, 0.6023], ["Si", 0.3345, 0.672, 0.6019], ["Si", 0.3322, 0.1662, 0.6016], ["Si", 0.5003, 0.5015, 0.6019], ["Si", 0.6657, 0.8333, 0.6028], ["Si", 0.4992, 0.0006, 0.6016], ["Si", 0.6645, 0.3308, 0.6028], ["Si", 0.8318, 0.6672, 0.6022], ["Si", 0.8362, 0.1664, 0.6026], ["C", 0.1671, 0.6687, 0.5882], ["C", 0.334, 0.0016, 0.5875], ["C", 0.1661, 0.167, 0.5885], ["C", 0.3323, 0.5016, 0.5895], ["C", 0.5002, 0.8351, 0.5883], ["C", 0.499, 0.3333, 0.5888], ["C", 0.6656, 0.6663, 0.5881], ["C", 0.8333, 0.9999, 0.5882], ["C", 0.6678, 0.1663, 0.5892], ["C", 0.8322, 0.499, 0.589], ["C", 0.9991, 0.8332, 0.588], ["C", 0.9999, 0.3337, 0.5879], ["Si", 0.1668, 0.6671, 0.5468], ["Si", 0.3335, 0.0002, 0.5465], ["Si", 0.1664, 0.1667, 0.5468], ["Si", 0.333, 0.5004, 0.5472], ["Si", 0.5, 0.8335, 0.5469], ["Si", 0.5, 0.3334, 0.547], ["Si", 0.6665, 0.6665, 0.5469], ["Si", 0.8332, 0.9999, 0.5469], ["Si", 0.6672, 0.1665, 0.5472], ["Si", 0.8328, 0.4996, 0.5472], ["Si", 0.9995, 0.8331, 0.5467], ["Si", 0.9998, 0.3331, 0.5468], ["C", 0.1667, 0.5, 0.533], ["C", 0.3333, 0.8333, 0.533], ["C", 0.1667, 1.0, 0.533], ["C", 0.3333, 0.3333, 0.533], ["C", 0.5, 0.6667, 0.533], ["C", 0.5, 0.1667, 0.533], ["C", 0.6667, 0.5, 0.533], ["C", 0.8333, 0.8333, 0.533], ["C", 0.6667, 1.0, 0.533], ["C", 0.8333, 0.3333, 0.533], ["C", 0.0, 0.6667, 0.533], ["C", 0.0, 0.1667, 0.533], ["Si", 0.1667, 0.5, 0.4914], ["Si", 0.3333, 0.8333, 0.4914], ["Si", 0.1667, 1.0, 0.4914], ["Si", 0.3333, 0.3333, 0.4914], ["Si", 0.5, 0.6667, 0.4914], ["Si", 0.5, 0.1667, 0.4914], ["Si", 0.6667, 0.5, 0.4914], ["Si", 0.8333, 0.8333, 0.4914], ["Si", 0.6667, 1.0, 0.4914], ["Si", 0.8333, 0.3333, 0.4914], ["Si", 0.0, 0.6667, 0.4914], ["Si", 0.0, 0.1667, 0.4914], ["C", 0.1667, 0.6667, 0.4776], ["C", 0.3333, 0.0, 0.4776], ["C", 0.1667, 0.1667, 0.4776], ["C", 0.3333, 0.5, 0.4776], ["C", 0.5, 0.8333, 0.4776], ["C", 0.5, 0.3333, 0.4776], ["C", 0.6667, 0.6667, 0.4776], ["C", 0.8333, 0.0, 0.4776], ["C", 0.6667, 0.1667, 0.4776], ["C", 0.8333, 0.5, 0.4776], ["C", 0.0, 0.8333, 0.4776], ["C", 0.0, 0.3333, 0.4776], ["Si", 0.1667, 0.6667, 0.4361], ["Si", 0.3333, 0.0, 0.4361], ["Si", 0.1667, 0.1667, 0.4361], ["Si", 0.3333, 0.5, 0.4361], ["Si", 0.5, 0.8333, 0.4361], ["Si", 0.5, 0.3333, 0.4361], ["Si", 0.6667, 0.6667, 0.4361], ["Si", 0.8333, 0.0, 0.4361], ["Si", 0.6667, 0.1667, 0.4361], ["Si", 0.8333, 0.5, 0.4361], ["Si", 0.0, 0.8333, 0.4361], ["Si", 0.0, 0.3333, 0.4361], ["C", 1.0, 0.5, 0.4224], ["C", 0.1667, 0.8333, 0.4224], ["C", 0.0, 0.0, 0.4224], ["C", 0.1667, 0.3333, 0.4224], ["C", 0.3333, 0.6667, 0.4224], ["C", 0.3333, 0.1667, 0.4224], ["C", 0.5, 0.5, 0.4224], ["C", 0.6667, 0.8333, 0.4224], ["C", 0.5, 1.0, 0.4224], ["C", 0.6667, 0.3333, 0.4224], ["C", 0.8333, 0.6667, 0.4224], ["C", 0.8333, 0.1667, 0.4224], ["Si", 1.0, 0.5, 0.3808], ["Si", 0.1667, 0.8333, 0.3808], ["Si", 0.0, 0.0, 0.3808], ["Si", 0.1667, 0.3333, 0.3808], ["Si", 0.3333, 0.6667, 0.3808], ["Si", 0.3333, 0.1667, 0.3808], ["Si", 0.5, 0.5, 0.3808], ["Si", 0.6667, 0.8333, 0.3808], ["Si", 0.5, 1.0, 0.3808], ["Si", 0.6667, 0.3333, 0.3808], ["Si", 0.8333, 0.6667, 0.3808], ["Si", 0.8333, 0.1667, 0.3808], ["C", 0.1667, 0.6667, 0.3669], ["C", 0.3333, 0.0, 0.3669], ["C", 0.1667, 0.1667, 0.3669], ["C", 0.3333, 0.5, 0.3669], ["C", 0.5, 0.8333, 0.3669], ["C", 0.5, 0.3333, 0.3669], ["C", 0.6667, 0.6667, 0.3669], ["C", 0.8333, 0.0, 0.3669], ["C", 0.6667, 0.1667, 0.3669], ["C", 0.8333, 0.5, 0.3669], ["C", 0.0, 0.8333, 0.3669], ["C", 0.0, 0.3333, 0.3669], ["H", 0.1667, 0.6667, 0.3434], ["H", 0.3333, 0.0, 0.3434], ["H", 0.1667, 0.1667, 0.3434], ["H", 0.3333, 0.5, 0.3434], ["H", 0.5, 0.8333, 0.3434], ["H", 0.5, 0.3333, 0.3434], ["H", 0.6667, 0.6667, 0.3434], ["H", 0.8333, 0.0, 0.3434], ["H", 0.6667, 0.1667, 0.3434], ["H", 0.8333, 0.5, 0.3434], ["H", 0.0, 0.8333, 0.3434], ["H", 0.0, 0.3333, 0.3434], ["Si", 0.0016, 0.5, 0.001], ["Si", 0.1666, 0.8301, 0.0009], ["Si", 0.0025, 0.0004, 0.0004], ["Si", 0.1682, 0.3308, 0.0005], ["Si", 0.334, 0.6669, 0.0009], ["Si", 0.3317, 0.1657, 0.001], ["Si", 0.4982, 0.4981, 0.9985], ["Si", 0.6655, 0.8326, 0.0006], ["Si", 0.4994, 0.9978, 0.0014], ["Si", 0.6646, 0.3317, 0.9992], ["Si", 0.8322, 0.6668, 0.9979], ["Si", 0.8326, 0.1696, 0.9989], ["C", 0.1673, 0.6655, 0.0147], ["C", 0.3326, 0.9986, 0.0141], ["C", 0.1668, 0.1662, 0.0149], ["C", 0.3333, 0.4998, 0.0134], ["C", 0.4996, 0.8322, 0.0147], ["C", 0.4994, 0.3332, 0.0136], ["C", 0.6665, 0.6654, 0.0127], ["C", 0.8339, 0.0011, 0.0126], ["C", 0.6658, 0.1659, 0.0138], ["C", 0.8332, 0.5003, 0.0125], ["C", 0.999, 0.8311, 0.013], ["C", 0.0011, 0.3327, 0.0136], ["Si", 0.1668, 0.6663, 0.0558], ["Si", 0.3332, 0.9998, 0.0555], ["Si", 0.1667, 0.1668, 0.0557], ["Si", 0.3333, 0.4998, 0.0551], ["Si", 0.4998, 0.833, 0.0557], ["Si", 0.5, 0.3335, 0.055], ["Si", 0.6667, 0.666, 0.0547], ["Si", 0.8334, 0.0005, 0.0548], ["Si", 0.6665, 0.1666, 0.0552], ["Si", 0.833, 0.5003, 0.0547], ["Si", 0.9993, 0.8325, 0.055], ["Si", 0.0001, 0.3329, 0.0552], ["C", 0.1667, 0.5, 0.069], ["C", 0.3333, 0.8333, 0.069], ["C", 0.1667, 1.0, 0.069], ["C", 0.3333, 0.3333, 0.069], ["C", 0.5, 0.6667, 0.069], ["C", 0.5, 0.1667, 0.069], ["C", 0.6667, 0.5, 0.069], ["C", 0.8333, 0.8333, 0.069], ["C", 0.6667, 1.0, 0.069], ["C", 0.8333, 0.3333, 0.069], ["C", 0.0, 0.6667, 0.069], ["C", 0.0, 0.1667, 0.069], ["Si", 0.1667, 0.5, 0.1106], ["Si", 0.3333, 0.8333, 0.1106], ["Si", 0.1667, 1.0, 0.1106], ["Si", 0.3333, 0.3333, 0.1106], ["Si", 0.5, 0.6667, 0.1106], ["Si", 0.5, 0.1667, 0.1106], ["Si", 0.6667, 0.5, 0.1106], ["Si", 0.8333, 0.8333, 0.1106], ["Si", 0.6667, 1.0, 0.1106], ["Si", 0.8333, 0.3333, 0.1106], ["Si", 0.0, 0.6667, 0.1106], ["Si", 0.0, 0.1667, 0.1106], ["C", 0.1667, 0.6667, 0.1245], ["C", 0.3333, 0.0, 0.1245], ["C", 0.1667, 0.1667, 0.1245], ["C", 0.3333, 0.5, 0.1245], ["C", 0.5, 0.8333, 0.1245], ["C", 0.5, 0.3333, 0.1245], ["C", 0.6667, 0.6667, 0.1245], ["C", 0.8333, 0.0, 0.1245], ["C", 0.6667, 0.1667, 0.1245], ["C", 0.8333, 0.5, 0.1245], ["C", 0.0, 0.8333, 0.1245], ["C", 0.0, 0.3333, 0.1245], ["Si", 0.1667, 0.6667, 0.166], ["Si", 0.3333, 0.0, 0.166], ["Si", 0.1667, 0.1667, 0.166], ["Si", 0.3333, 0.5, 0.166], ["Si", 0.5, 0.8333, 0.166], ["Si", 0.5, 0.3333, 0.166], ["Si", 0.6667, 0.6667, 0.166], ["Si", 0.8333, 0.0, 0.166], ["Si", 0.6667, 0.1667, 0.166], ["Si", 0.8333, 0.5, 0.166], ["Si", 0.0, 0.8333, 0.166], ["Si", 0.0, 0.3333, 0.166], ["C", 1.0, 0.5, 0.1797], ["C", 0.1667, 0.8333, 0.1797], ["C", 0.0, 0.0, 0.1797], ["C", 0.1667, 0.3333, 0.1797], ["C", 0.3333, 0.6667, 0.1797], ["C", 0.3333, 0.1667, 0.1797], ["C", 0.5, 0.5, 0.1797], ["C", 0.6667, 0.8333, 0.1797], ["C", 0.5, 1.0, 0.1797], ["C", 0.6667, 0.3333, 0.1797], ["C", 0.8333, 0.6667, 0.1797], ["C", 0.8333, 0.1667, 0.1797], ["Si", 1.0, 0.5, 0.2213], ["Si", 0.1667, 0.8333, 0.2213], ["Si", 0.0, 0.0, 0.2213], ["Si", 0.1667, 0.3333, 0.2213], ["Si", 0.3333, 0.6667, 0.2213], ["Si", 0.3333, 0.1667, 0.2213], ["Si", 0.5, 0.5, 0.2213], ["Si", 0.6667, 0.8333, 0.2213], ["Si", 0.5, 1.0, 0.2213], ["Si", 0.6667, 0.3333, 0.2213], ["Si", 0.8333, 0.6667, 0.2213], ["Si", 0.8333, 0.1667, 0.2213], ["C", 0.1667, 0.6667, 0.2351], ["C", 0.3333, 0.0, 0.2351], ["C", 0.1667, 0.1667, 0.2351], ["C", 0.3333, 0.5, 0.2351], ["C", 0.5, 0.8333, 0.2351], ["C", 0.5, 0.3333, 0.2351], ["C", 0.6667, 0.6667, 0.2351], ["C", 0.8333, 0.0, 0.2351], ["C", 0.6667, 0.1667, 0.2351], ["C", 0.8333, 0.5, 0.2351], ["C", 0.0, 0.8333, 0.2351], ["C", 0.0, 0.3333, 0.2351], ["H", 0.1667, 0.6667, 0.2586], ["H", 0.3333, 0.0, 0.2586], ["H", 0.1667, 0.1667, 0.2586], ["H", 0.3333, 0.5, 0.2586], ["H", 0.5, 0.8333, 0.2586], ["H", 0.5, 0.3333, 0.2586], ["H", 0.6667, 0.6667, 0.2586], ["H", 0.8333, 0.0, 0.2586], ["H", 0.6667, 0.1667, 0.2586], ["H", 0.8333, 0.5, 0.2586], ["H", 0.0, 0.8333, 0.2586], ["H", 0.0, 0.3333, 0.2586], ["O", 0.3701, 0.1156, 0.7646], ["O", 0.6481, 0.8302, 0.9649], ["Mg", 0.6206, 0.1071, 0.8459], ["Ta", 0.6675, 0.4788, 0.856], ["Mg", 0.169, 0.5071, 0.6611], ["O", 0.7774, 0.1165, 0.7517], ["Ta", 0.778, 0.3629, 0.8044], ["O", 0.0227, 0.0113, 0.9648], ["Ta", 0.0339, 0.0829, 0.8406], ["Mg", 0.8217, 0.0113, 0.8953], ["Mg", 0.3311, 0.9954, 0.943], ["Ta", 0.9933, 0.1834, 0.6683], ["O", 0.8614, 0.629, 0.865], ["O", 0.0272, 0.3429, 0.6885], ["O", 0.6518, 0.9412, 0.858], ["O", 0.33, 0.0036, 0.6832], ["O", 0.9208, 0.8799, 0.8385], ["Mg", 0.1611, 0.0434, 0.7751], ["O", 0.15, 0.7956, 0.8553], ["O", 0.0942, 0.3385, 0.7479], ["O", 0.0211, 0.5073, 0.9648], ["O", 0.4875, 0.4892, 0.963], ["O", 0.4817, 0.3212, 0.8666], ["O", 0.2009, 0.1226, 0.8604], ["Ta", 0.3654, 0.1468, 0.885], ["O", 0.1528, 0.3288, 0.6384], ["O", 0.3699, 0.7002, 0.8501], ["O", 0.0777, 0.1562, 0.8022], ["O", 0.0038, 0.9973, 0.6381], ["O", 0.853, 0.5072, 0.6969], ["O", 0.006, 0.1639, 0.9175], ["O", 0.6562, 0.3241, 0.9637], ["O", 0.5866, 0.7673, 0.8027], ["O", 0.6613, 0.3276, 0.639], ["Mg", 0.8834, 0.8832, 0.725], ["O", 0.4895, 0.6807, 0.9133], ["O", 0.0154, 0.8444, 0.688], ["Mg", 0.323, 0.8235, 0.8728], ["O", 0.331, 0.8227, 0.9178], ["O", 0.8561, 0.0135, 0.6905], ["O", 0.8311, 0.6713, 0.9612], ["O", 0.7359, 0.3271, 0.8473], ["O", 0.3849, 0.6083, 0.7521], ["O", 0.4953, 0.4976, 0.6382], ["Mg", 0.0408, 0.6907, 0.7721], ["O", 0.4879, 0.9987, 0.6381], ["Ta", 0.1567, 0.6571, 0.9365], ["Ta", 0.1666, 0.0025, 0.6648], ["O", 0.1768, 0.8193, 0.9649], ["O", 0.1699, 0.3211, 0.9638], ["Ta", 0.0182, 0.674, 0.7093], ["O", 0.676, 0.4993, 0.9083], ["O", 0.4953, 0.9898, 0.9647], ["O", 0.0014, 0.0403, 0.7523], ["O", 0.5986, 0.6158, 0.8582], ["O", 0.9099, 0.299, 0.798], ["O", 0.4267, 0.0343, 0.8647], ["Mg", 0.8348, 0.4974, 0.6536], ["O", 0.6985, 0.3491, 0.7643], ["O", 0.5243, 0.3651, 0.6929], ["Ta", 0.5446, 0.1255, 0.7609], ["O", 0.1766, 0.8552, 0.6372], ["Ta", 0.3672, 0.8482, 0.6666], ["Mg", 0.2146, 0.512, 0.7267], ["O", 0.4751, 0.9182, 0.7605], ["Ta", 0.9983, 0.7476, 0.8326], ["Mg", 0.8069, 0.8193, 0.661], ["Ta", 0.5016, 0.5196, 0.679], ["Mg", 0.6881, 0.0114, 0.7133], ["Ta", 0.1519, 0.1459, 0.9355], ["O", 0.0061, 0.5034, 0.6376], ["O", 0.3266, 0.1564, 0.638], ["Mg", 0.6794, 0.3748, 0.7204], ["O", 0.334, 0.5215, 0.6906], ["O", 0.6853, 0.835, 0.7384], ["Mg", 0.4976, 0.1987, 0.6654], ["O", 0.8323, 0.1916, 0.9634], ["O", 0.103, 0.6174, 0.7391], ["O", 0.5031, 0.8743, 0.6926], ["O", 0.6724, 0.6749, 0.6902], ["O", 0.3254, 0.3039, 0.9169], ["O", 0.8324, 0.8332, 0.9063], ["O", 0.9477, 0.7421, 0.7401], ["Ta", 0.8358, 0.6743, 0.919], ["O", 0.4893, 0.1658, 0.918], ["O", 0.1835, 0.6974, 0.6849], ["Ta", 0.9622, 0.1876, 0.7677], ["Ta", 0.5331, 0.7785, 0.7633], ["O", 0.855, 0.1673, 0.6385], ["Mg", 0.3473, 0.4924, 0.9332], ["Ta", 0.5562, 0.7537, 0.8438], ["O", 0.0142, 0.6701, 0.9151], ["Ta", 0.5212, 0.8322, 0.9358], ["O", 0.3367, 0.6754, 0.9639], ["O", 0.5939, 0.1617, 0.7197], ["O", 0.6535, 0.003, 0.9166], ["O", 0.9266, 0.1388, 0.8608], ["O", 0.9461, 0.5743, 0.8075], ["O", 0.1659, 0.504, 0.9195], ["Mg", 0.0096, 0.3259, 0.9417], ["O", 0.6134, 0.1523, 0.803], ["O", 0.1979, 0.0191, 0.9138], ["O", 0.0943, 0.8589, 0.7974], ["O", 0.3208, 0.1565, 0.965], ["Mg", 0.6527, 0.1612, 0.9421], ["O", 0.3314, 0.686, 0.6386], ["O", 0.1514, 0.1507, 0.6832], ["Mg", 0.5216, 0.3538, 0.9384], ["O", 0.6719, 0.4816, 0.8157], ["O", 0.8328, 0.6678, 0.6381], ["O", 0.6661, 0.8314, 0.6375]]}, "definitions": "The barrier for holes is the channel's valence edge less the insulator's, and that for electrons is the insulator's conduction edge less the channel's. By our own rule, the glass's valence edge passes over one filled level for every 20 anions, which in oxides usually puts it 0.2 to 0.7 eV under the highest, and with nitrogen can put it further. Its conduction edge passes over up to as many empty levels that are spread over fewer than ten atoms.", "run_times": ["r²SCAN and HSE06 on the channel's crystal (8 atoms): 8 s on 16 vCPUs (Intel Xeon).", "melt, quench and vibrations of the glass with PET-MAD, 6 runs (110 atoms): 1,496 to 3,610 s each on 4 vCPUs (AMD EPYC).", "r²SCAN relaxation of the glass in the DFT code, 6 runs (110 atoms): 138 to 618 s each on 16 vCPUs (AMD EPYC, Intel Xeon).", "levels of the glass in the DFT code, once with HSE06 and twice with dielectric-dependent PBE0, 6 runs (110 atoms): 251 to 332 s each on 16 vCPUs (AMD EPYC).", "melt and quench of the insulator on the channel with PET-MAD, 10 runs (279 atoms): 734 to 1,786 s each on 16 vCPUs (AMD EPYC, Intel Xeon).", "r²SCAN relaxation of the stack in the DFT code, 10 runs (375 atoms): 192 to 468 s each on 16 vCPUs (AMD EPYC, Intel Xeon)."]}